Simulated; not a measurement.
{"formula": "C3H18ClLaNO13P3", "space_group": "Cc", "property": "effective masses", "method": {"name": "r²SCAN+rVV10 without spin–orbit coupling or phonons, as the bare bands' conductivity masses, averaged over each edge's carriers at 300 K", "program": "The DFT code and BoltzTraP2 26.3.1"}, "notes": ["A carrier's mass is the harmonic mean over directions.", "The distance to the next band is the least at one k-point, among the states within 0.1 eV of the edge.", "A density-of-states mass gives the effective density of states at 300 K, and can lie under the conductivity mass where a band isn't parabolic.", "Values are capped at 50 mₑ. A heavier mass is only rough, and the interpolation's noise can make it far too light.", "Coordinates of k are in the reciprocal axes of the conventional cell.", "The remaining notes are on the crystal's structure and ground state.", "The gap in r²SCAN+rVV10 is typically 20 to 30% too narrow, by our tests."], "caution": "Some of these results are doubtful; see the notes after them.", "structure": {"cell": {"a": 11.253, "b": 17.229, "c": 8.625, "beta": 114.84}, "sites": [["N", "4a", 0.0019, 0.1557, 0.0007], ["H", "4a", 0.0462, 0.1993, 0.089], ["H", "4a", 0.0651, 0.0704, 0.1915], ["H", "4a", 0.0527, 0.0843, 0.8384], ["H", "4a", 0.0715, 0.4206, 0.7055], ["H", "4a", 0.0557, 0.4699, 0.3494], ["H", "4a", 0.0306, 0.428, 0.1779], ["H", "4a", 0.0908, 0.1035, 0.5049], ["H", "4a", 0.1794, 0.1001, 0.0446], ["H", "4a", 0.1771, 0.3207, 0.986], ["H", "4a", 0.2181, 0.091, 0.6692], ["H", "4a", 0.2553, 0.0384, 0.4689], ["H", "4a", 0.2888, 0.5046, 0.682], ["H", "4a", 0.3494, 0.1013, 0.3538], ["H", "4a", 0.3041, 0.355, 0.3216], ["H", "4a", 0.3728, 0.0117, 0.9701], ["H", "4a", 0.4048, 0.3028, 0.2465], ["H", "4a", 0.4278, 0.4558, 0.5038], ["H", "4a", 0.4428, 0.1202, 0.1718], ["La", "4a", 0.0194, 0.2966, 0.4153], ["C", "4a", 0.0999, 0.1278, 0.9373], ["C", "4a", 0.3817, 0.312, 0.3554], ["C", "4a", 0.4715, 0.4089, 0.5953], ["P", "4a", 0.1693, 0.2065, 0.8599], ["P", "4a", 0.3272, 0.2211, 0.4136], ["P", "4a", 0.3659, 0.3877, 0.7039], ["O", "4a", 0.0065, 0.4277, 0.274], ["O", "4a", 0.0698, 0.2401, 0.6963], ["O", "4a", 0.1579, 0.0651, 0.5659], ["O", "4a", 0.18, 0.2227, 0.3504], ["O", "4a", 0.205, 0.266, 0.0122], ["O", "4a", 0.234, 0.3606, 0.578], ["O", "4a", 0.2905, 0.1724, 0.8551], ["O", "4a", 0.3062, 0.0255, 0.4022], ["O", "4a", 0.3577, 0.4726, 0.7705], ["O", "4a", 0.3641, 0.1554, 0.3128], ["O", "4a", 0.4092, 0.2126, 0.6026], ["O", "4a", 0.439, 0.3392, 0.8601], ["O", "4a", 0.4891, 0.0941, 0.1128], ["Cl", "4a", 0.1447, 0.4347, 0.0123]], "relaxed_in": "r²SCAN+rVV10", "starting_structure": "a measured one from the Crystallography Open Database"}, "values": {"electron_mass_mₑ": "over 50", "electron_masses_by_direction_mₑ": {"at 5° from the normal to the ab plane": "over 50", "at 5° from a": "over 50", "along b": "over 50"}, "electron_mass_within_layers_mₑ": "over 50", "electron_density_of_states_mass_mₑ": 14, "effective_density_of_conduction_states_at_300_K_per_cm3": 1.3e+21, "conduction_bottom_at": "Γ", "distance_to_the_next_conduction_band_eV": 0.0, "hole_mass_mₑ": 11, "hole_masses_by_direction_mₑ": {"at 17° from the normal to the bc plane": 5.2, "along b": 21, "at 17° from c": 46}, "hole_mass_within_layers_mₑ": 9.3, "hole_density_of_states_mass_mₑ": 7.3, "effective_density_of_valence_states_at_300_K_per_cm3": 4.9e+20, "valence_top_at": "zone-boundary point k = (0, 1, 0)", "distance_to_the_next_valence_band_eV": 0.0}, "ground_state": {"method": "r²SCAN+rVV10", "program": "dft", "energy_above_hull_meV_per_atom": 104, "magnetic_order": "none"}, "notes_on_the_results": {"notes": ["Electrons, whose edge lies at Γ: 100 mₑ at 5° from the normal to the ab plane, 130 at 5° from a and 160 along b, with a harmonic mean of 130. Within the layers the mass runs from 100 mₑ at 5° from the normal to the ab plane to 130 at 5° from a, with a harmonic mean of 110. Their density-of-states mass, with all bands and valleys, is 14.1 mₑ. At the edge's own wavevector, the next band lies 0.04 eV higher. Among the states within 0.1 eV of the edge, that vertical distance falls to zero.", "With spin–orbit coupling the conduction bottom is at the zone-boundary point k = (0.5, 0.5, −0.5), so the electrons' masses may differ from these.", "A check of the slopes at some points suggests that the interpolation makes the electrons about 10% too heavy."], "on_the_method": {"known_error": "We have no test on bands as narrow as its electrons' and holes', whose masses depend strongly on the functional, and whose real carriers often hop as small polarons."}}, "run_times": {"this_property": ["r²SCAN+rVV10 single point with band energies, 5 runs (80 atoms, 16 k-points): from 32 s (bands at 29 k-points) to 4.8 min (bands at 320 k-points) on 16 vCPUs (AMD EPYC), summing to 12 min.", "BoltzTraP2, band interpolation and Boltzmann transport (80 atoms, 28 bands, 167 irreducible k-points): 6 s on 4 vCPUs (Intel Xeon).", "Together these used 3.2 vCPU-hours."]}}